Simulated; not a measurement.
{"formula": "Sn2AsSe4", "space_group": "Cc", "property": "plasma frequency and Fermi velocity", "method": {"name": "r²SCAN+rVV10", "program": "The DFT code and BoltzTraP2 26.3.1", "known_error": "In our tests on 28 metals, its plasma frequencies missed the measured ones by 13% in the median and were mostly too high, most of all in the magnets Fe and FeSn, at 1.7 and 2.6 times the measured."}, "notes": ["BoltzTraP2 interpolated the bands from 1161 irreducible k-points. The sums over the Fermi surface are at 300 K, without spin–orbit coupling. The plasma frequency is Drude's, unscreened. All electrons are taken to have one mean free path λ, which isn't calculated. Correlations that make electrons heavier are left out."], "caution": "Some of these results are doubtful; see the notes after them.", "values": {"plasma_frequency_eV": 1.22, "rms_fermi_velocity_1e5_m_per_s": 3.65, "resistivity_times_mean_free_path_1e-16_ohm_m2": 124, "lowest_plasma_frequency_eV": 0.9, "highest_plasma_frequency_eV": 1.5, "resistivity_times_mean_free_path_along_best_axis_1e-16_ohm_m2": 87.6, "resistivity_times_mean_free_path_along_worst_axis_1e-16_ohm_m2": 198}, "structure": {"cell": {"a": 8.216, "b": 13.845, "c": 7.76, "beta": 120.36}, "sites": [["Sn", "4a", 0, 0.1104, 0], ["Sn", "4a", 0.0166, 0.3619, 0.485], ["As", "4a", 0.4732, 0.1184, 0.4592], ["Se", "4a", 0.1632, 0.4818, 0.8418], ["Se", "4a", 0.2114, 0.0047, 0.3455], ["Se", "4a", 0.3414, 0.2293, 0.1655], ["Se", "4a", 0.3384, 0.2532, 0.6487]], "relaxed_in": "r²SCAN+rVV10", "starting_structure": "a calculated one from the Alexandria database"}, "ground_state": {"method": "r²SCAN+rVV10", "program": "dft", "energy_above_hull_meV_per_atom": 129, "magnetic_order": "none"}, "notes_on_the_results": {"notes": ["The plasma frequency is 1.50 eV at 8° from the normal to the ab plane, 1.19 along b and 0.90 at 8° from a, with a root mean square of 1.22. On their own k-mesh, these sums have 0.12 states per eV and atom at the Fermi level.", "The resistivity times λ is 87.6 × 10⁻¹⁶ Ω m² at 7° from the normal to the ab plane, 128 along b and 198 at 7° from a, with a harmonic mean of 124.", "In this method it has few carriers, whose number rests on a slight overlap of the bands, so these figures are only rough."]}, "run_times": {"this_property": ["r²SCAN+rVV10 single point with band energies, 7 runs (14 atoms, 5×5×5 k-mesh): from 18 s (bands at 63 k-points) to 2.2 min (bands at 1,161 k-points) on 16 vCPUs (AMD EPYC), summing to 7.0 min.", "BoltzTraP2, band interpolation and Boltzmann transport, 4 runs (14 atoms, 3 bands): from 2 s (63 irreducible k-points) to 7 s (1,161 irreducible k-points) on 4 vCPUs (AMD EPYC), summing to 14 s.", "Together these used 1.9 vCPU-hours."]}}